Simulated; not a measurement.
{"formula": "Hf2VAl3", "space_group": "R-3m", "property": "altermagnetism and spin splitting", "method": {"name": "r²SCAN", "program": "dft", "known_error": "Its classing of a given order agreed with a second analysis for all 137 antiferromagnets in our tests, so it is as sure as the calculated order and structure."}, "notes": ["In the calculated order, spins are opposed in half of the V–V pairs at 5.28 Å and in all at 7.47 Å. The real crystal's pattern can be another.", "The values leave out spin–orbit coupling.", "The remaining notes are on the crystal's structure and ground state.", "r²SCAN can give a metal moments that are too large, or that the real one lacks, and can choose the wrong order."], "values": {"is_altermagnet": false, "largest_spin_moment_within_a_sphere_μB": 1.91}, "structure": {"cell": {"a": 5.273, "c": 12.962}, "sites": [["Hf", "6c", 0, 0, 0.3723], ["V", "3a", 0, 0, 0], ["Al", "9d", 0.5, 0, 0.5]], "relaxed_in": "r²SCAN", "starting_structure": "a calculated one, made by putting other elements into a structure from the Materials Project or the Crystallography Open Database and relaxing it with the learned potential PET-OMat"}, "ground_state": {"method": "r²SCAN", "program": "dft", "energy_above_hull_meV_per_atom": 0, "magnetic_order": "antiferromagnetic"}, "notes_on_the_results": {"notes": ["It isn't an altermagnet, since a translation takes one spin's atoms to the other's, which makes the two spins' bands the same at every k-point. None of the orders that were searched is one."]}}